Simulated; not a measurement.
{"formula": "NbNi2B4", "space_group": "Immm", "property": "plasma frequency and Fermi velocity", "method": {"name": "r²SCAN", "program": "The DFT code and BoltzTraP2 26.3.1", "known_error": "In our tests on 28 metals, its plasma frequencies missed the measured ones by 13% in the median and were mostly too high, most of all in the magnets Fe and FeSn, at 1.7 and 2.6 times the measured."}, "notes": ["BoltzTraP2 interpolated the bands from 554 irreducible k-points. The sums over the Fermi surface are at 300 K, without spin–orbit coupling. The plasma frequency is Drude's, unscreened. All electrons are taken to have one mean free path λ, which isn't calculated. Correlations that make electrons heavier are left out."], "values": {"plasma_frequency_eV": 4.19, "rms_fermi_velocity_1e5_m_per_s": 3.83, "resistivity_times_mean_free_path_1e-16_ohm_m2": 11.9, "lowest_plasma_frequency_eV": 2.77, "highest_plasma_frequency_eV": 5.17, "resistivity_times_mean_free_path_along_best_axis_1e-16_ohm_m2": 7.65, "resistivity_times_mean_free_path_along_worst_axis_1e-16_ohm_m2": 27.8}, "structure": {"cell": {"a": 3.035, "b": 3.183, "c": 12.468}, "sites": [["Nb", "2a", 0, 0, 0], ["Ni", "4j", 0.5, 0, 0.1884], ["B", "4i", 0, 0, 0.4256], ["B", "4j", 0.5, 0, 0.3535]], "relaxed_in": "r²SCAN", "starting_structure": "a calculated one from the Alexandria database"}, "ground_state": {"method": "r²SCAN", "program": "dft", "energy_above_hull_meV_per_atom": 34, "magnetic_order": "none"}, "notes_on_the_results": {"notes": ["The plasma frequency is 5.17 eV along b, 4.28 along c and 2.77 along a, with a root mean square of 4.19. On their own k-mesh, these sums have 0.40 states per eV and atom at the Fermi level.", "The resistivity times λ is 7.65 × 10⁻¹⁶ Ω m² along b, 11.8 along c and 27.8 along a, with a harmonic mean of 11.9."]}, "run_times": {"this_property": ["r²SCAN single point with band energies, 2 runs (7 atoms, 800 k-points): 13 s (bands at 192 k-points) and 17 s (bands at 320 k-points) on 4 vCPUs (AMD EPYC).", "r²SCAN single point with band energies (7 atoms, 800 k-points, bands at 554 k-points): 8 s on 16 vCPUs (AMD EPYC).", "BoltzTraP2, band interpolation and Boltzmann transport, 2 runs (7 atoms, 3 bands): 5 s (192 irreducible k-points) and 6 s (554 irreducible k-points) on 4 vCPUs (AMD EPYC).", "Together these used 4.9 vCPU-minutes."]}}